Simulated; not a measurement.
{"formula": "SrY3Ru", "space_group": "P6_3/mmc", "property": "orbital make-up of the electronic states", "method": {"name": "r²SCAN, with Löwdin's projections of the states", "program": "our DFT code", "known_error": "In our tests on 61 crystals, our DFT code and VASP agreed within 0.05 eV on a centre and 1 point on a share nine times in ten, but another choice of orbitals often changes a share by 10 to 60% of itself, and typically moves a centre by 0.1 eV, or by 0.3 for an early metal's d and 0.7 for a metal's p."}, "notes": ["Our DFT code projects the states on free atoms' orbitals, made orthogonal by Löwdin's method, and our own script averages over energy, so counts and shares are approximate.", "A shell's centre is the mean energy of the middle 80% of its filled states, over all its element's atoms, and its marks are the means around their 10% and 90% points. Its count includes its share of the bonds, so a formally empty shell has one too.", "Energies are from the Fermi level, and states are counted down to −12 eV, or −17 for Y 4d. A shell may have gaps between its marks, so its centre is a mean and needn't be a level. Weight in a distant band can pull a mark far out, and the centre too.", "Densities of states are of both spins, and are converged to about 5%, except beside narrow peaks and in dips. Those at the Fermi level are averaged over about 0.1 eV, so beside a steep edge they take in its tail.", "The rest of the states lies in shells that aren't named, such as most elements' outer s, or in no orbital, as between the atoms. Most metals' empty p shells aren't projected on, so their neighbours' counts and shares take in part of that weight.", "The empty d shell of Sr is projected on for the shares, and not for the counts.", "The d shells of Sr and Y are wide enough to take in part of the neighbours' states, so their weight in the filled states and at the Fermi level can be too high."], "caution": "The crystal's structure or ground state is in some doubt; see the notes after the results.", "values": {"filled_shells": {"Y 4d": {"electrons_per_atom": 2.0, "centre_eV": -1.38, "lower_mark_eV": -2.8, "upper_mark_eV": -0.2}, "Ru 4d": {"electrons_per_atom": 7.5, "centre_eV": -2.22, "lower_mark_eV": -3.0, "upper_mark_eV": -1.4}}, "states_at_the_fermi_level_per_eV_per_atom": 0.63, "mean_states_per_eV_per_atom_in_ranges_from_the_fermi_level": {"−1.5 to 0 eV": 0.87, "−0.3 to 0 eV": 0.9, "0 to 0.3 eV": 0.58, "0 to 1.5 eV": 0.98}, "shares_at_the_fermi_level_percent": {"Y 4d": 62, "Sr 4d": 20, "Ru 4d": 6, "the rest": 13}, "states_at_the_fermi_level_per_eV_per_atom_of_its_element": {"Sr 4d": 0.61, "Y 4d": 0.65, "Ru 4d": 0.18}}, "structure": {"cell": {"a": 7.774, "c": 6.267}, "sites": [["Sr", "2c", "1/3", "2/3", 0.25], ["Y", "6h", 0.8339, 0.6678, 0.25], ["Ru", "2a", 0, 0, 0]], "relaxed_in": "r²SCAN", "starting_structure": "a calculated one from the Open Quantum Materials Database"}, "ground_state": {"method": "r²SCAN", "program": "our DFT code", "energy_above_hull_meV_per_atom": 42, "magnetic_order": "ferromagnetic", "kind_of_order_is_decided_in_this_method": false}, "notes_on_the_results": {"notes": ["Within 1.5 eV of the Fermi level the density of states, per eV and atom and averaged over about 0.1 eV, is highest (1.72) at +0.95 eV. Within 1.5 eV of the Fermi level it is lowest (0.56) at +0.05 eV.", "The remaining notes are on the crystal's structure and ground state.", "The magnetic order is undecided, since a rougher run with opposed spins, which are slight within the atomic spheres, ended near or below parallel spins and wasn't followed up. DFT often gives a metal weak moments that the real one lacks, so this one's may not be real."]}, "run_times": {"this_property": ["Our DFT code, r²SCAN single point with density of states, 2 runs (10 atoms, 6×6×6 k-mesh, 1,100-point k-mesh for the density of states, spin-polarised): 43 to 84 s each on 16 vCPUs (Intel Xeon).", "Of these, the runs added for the analysis of the shells (methods run: r²SCAN) used 11 vCPU-minutes.", "Of these, the runs added for the analysis of the Fermi level (methods run: r²SCAN) used 22 vCPU-minutes.", "A calculation may also rest on runs that weren't added for it."]}}